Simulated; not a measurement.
{"formula": "Zr2NiP2", "space_group": "P6_3/mmc", "property": "relaxed structure and formation energy", "method": {"name": "r²SCAN", "program": "dft", "known_error": "On compounds other than oxides and halides in our tests, it missed measured formation enthalpies by 0.06 eV per atom and volumes by 1.6% on average. Its competing phases and elements may have used any of our builds. Put on one zero, their energies agreed within 0.13 meV per atom in nine of ten, but about one magnetic run in fifty ended in another state."}, "notes": ["A learned potential took the relaxation's first steps, and DFT finished it. No distortion of lower symmetry was looked for, except any that an order of spins or orbitals brings, so the crystal may be unstable against one.", "The hull is built from a list of measured and predicted phases of these elements, in the same method. Most of those were relaxed by a learned potential and then loosely by DFT, which in a few left the potential's cell as it was.", "In our tests the cohesive energies of 22 transition metals missed by 0.4 eV per atom on average, and a compound carries its elements' errors in proportion.", "The states at the Fermi level are averaged over about 0.1 eV.", "A label such as P1 counts that element's sites, in the structure's order.", "The formation energy is relative to ω-Zr (lower in r²SCAN than its usual form), ferromagnetic fcc Ni and black P (measured enthalpies usually start from red P or else from white P, which lies higher).", "Our list of phases has no other structure of this formula, so none was compared."], "values": {"formation_energy_eV_per_atom": -1.42, "energy_above_hull_meV_per_atom": 0, "cohesive_energy_eV_per_atom": 5.98, "band_gap_eV": 0.0, "states_at_fermi_level_per_eV_per_atom": 0.15, "unenhanced_sommerfeld_coefficient_mJ_per_K2_per_mol_of_atoms": 0.36, "density_g_per_cm3": 6.27, "volume_Å3_per_atom": 16.05, "magnetic_order": "none", "dimensions_of_bonding": 3, "is_polar": false, "nearest_neighbours_Å": {"Ni–P": 2.17, "Zr–P": 2.61}, "neighbours": {"Zr": "6 P (3 at 2.61 and 3 at 2.84 Å), 3 Ni at 2.84 Å and 10 Zr (3 at 3.62, 1 at 3.68 and 6 at 3.75 Å) [ZrP₆ octahedron, angles 83 to 92°]", "Ni": "3 P at 2.17 Å and 6 Zr at 2.84 Å [NiP₃ trigonal plane]", "P1": "6 Zr at 2.61 Å", "P2": "3 Ni at 2.17 Å and 6 Zr at 2.84 Å"}, "shortest_distances_of_other_pairs_Å": {"Ni–Ni": 3.75}, "lowest_mixture_of_other_formulas": [{"formula": "ZrNiP", "space_group": "P6_3/mmc", "share_of_atoms": 0.6, "formation_energy_eV_per_atom": -1.253, "structure_is_from": "our own calculations"}, {"formula": "ZrP", "space_group": "P6_3/mmc", "share_of_atoms": 0.4, "formation_energy_eV_per_atom": -1.557, "structure_is_from": "the Materials Project"}], "energy_above_that_mixture_meV_per_atom": -45}, "structure": {"cell": {"a": 3.753, "c": 13.162}, "sites": [["Zr", "4f", "1/3", "2/3", 0.6102], ["Ni", "2b", 0, 0, 0.25], ["P", "2a", 0, 0, 0], ["P", "2c", "1/3", "2/3", 0.25]], "relaxed_in": "r²SCAN", "before_relaxation": {"source": "a calculated one from the Materials Project", "space_group": "P6_3/mmc", "cell": {"a": 3.757, "c": 13.115}, "sites": [["Zr", "4f", "1/3", "2/3", 0.61], ["Ni", "2b", 0, 0, 0.25], ["P", "2a", 0, 0, 0], ["P", "2c", "1/3", "2/3", 0.25]]}}, "measured": ["Measurements find no magnetic order, down to 1.8 K, by magnetisation measurements, on a polycrystal (Wan et al., arXiv:2208.01799, 2022)."], "notes_on_the_results": {"notes": ["Through its 6 P, Zr shares a face with 1 Zr, edges with 9 Zr and 3 Ni, and corners with 9 Zr (Zr–P–Zr 135 to 180°) and 3 Ni. Through its 3 P, Ni shares edges with 6 Zr, and corners with 6 Zr and 6 Ni (Ni–P–Ni 120°).", "The relaxed crystal is itself among the listed phases, one from the Materials Project, and the Materials Project or the COD lists a sample in its space group.", "No lower state came from starting with parallel spins.", "Its electrons could fill whole bands, but these overlap the next by at least 0.73 eV."]}, "run_times": {"relaxation_and_ground_state": ["r²SCAN single point, 5 runs (10 atoms): from 7 s (300 k-points, light settings) to 12 s (676 k-points) on 4 vCPUs (AMD EPYC), summing to 48 s.", "r²SCAN relaxation (10 atoms, 300 k-points, 5 steps): 14 s on 4 vCPUs (AMD EPYC).", "r²SCAN single point with band energies (10 atoms, 363 k-points, bands at 124 k-points): 6 s on 16 vCPUs (AMD EPYC).", "Together these used 5.7 vCPU-minutes."]}}